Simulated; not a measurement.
{"material": "amorphous Hf₇₃Al₂₇ oxynitride with 40% N", "nominal_atomic_percent": {"Al": 10.57, "Hf": 28.58, "N": 24.34, "O": 36.51}, "how_its_cells_were_made": "The learned potential PET-MAD-S 1.6 cooled 6 melts of about 101 atoms (starting temperature 4400 to 4500 K) at 96 to 290 K/ps, with its pressure corrected to DFT's, to 45% of their starting temperature, and then to 300 K in a few ps. VASP, in r²SCAN+rVV10 without spin, then relaxed each glass's atoms and volume at 0 K. Springs kept the hot anions from pairing. So fast a quench leaves more disorder than a real glass has, and the composition may really crystallise or unmix.", "cell": "Number 3 of 6. One cell's values scatter about the glass's.", "atoms_in_the_cell": {"Al": 11, "Hf": 29, "N": 25, "O": 37}, "structure": {"method": "A learned potential's quench, last relaxed in r²SCAN+rVV10 by our DFT code.", "cubic_cell_side_angstrom": 10.719, "positions_angstrom": {"Al": [[2.92, 3.34, 3.31], [4.53, 5.01, 2.31], [8.24, 1.57, 5.44], [6.85, 1.94, 2.87], [2.54, 0.44, 4.13], [1.39, 8.32, 2.3], [6.17, 7.68, 2.89], [9.33, 10.56, 2.71], [9.51, 4.74, 10.06], [4.71, 2.78, 8.25], [2.69, 10.55, 8.82]], "Hf": [[2.06, 8.53, 6.69], [9.79, 1.92, 0.61], [4.81, 5.71, 9.87], [5.25, 8.43, 8.21], [5.33, 2.97, 5.33], [7.1, 0.42, 8.1], [10.64, 2.48, 3.75], [8.31, 7.74, 10.18], [4.29, 8.94, 0.69], [1.23, 7.36, 9.69], [9.86, 6.93, 7.2], [3.54, 7.74, 4.03], [2.11, 2.4, 6.35], [4.84, 10.32, 5.67], [1.05, 5.85, 4.8], [6.31, 3.0, 10.65], [0.94, 5.33, 1.75], [8.25, 4.84, 4.75], [1.57, 3.33, 9.44], [10.31, 9.7, 5.1], [6.84, 5.38, 7.65], [3.67, 1.39, 0.88], [7.36, 8.4, 5.42], [9.72, 3.51, 7.28], [7.59, 5.05, 1.79], [10.08, 9.97, 8.51], [9.33, 7.7, 2.64], [7.03, 10.32, 0.57], [3.07, 5.45, 7.26]], "N": [[8.48, 9.08, 3.93], [3.67, 9.56, 7.54], [6.38, 9.5, 6.9], [5.52, 8.62, 4.41], [4.56, 3.95, 3.79], [9.99, 7.87, 9.1], [5.75, 4.95, 0.89], [4.83, 6.38, 7.78], [5.9, 4.07, 8.95], [8.05, 0.91, 1.78], [0.07, 9.23, 3.1], [7.68, 3.62, 3.14], [1.89, 6.71, 3.14], [2.87, 9.52, 4.9], [3.8, 3.52, 6.8], [6.89, 4.11, 6.08], [8.89, 5.22, 8.37], [9.36, 3.06, 5.24], [6.51, 1.3, 4.66], [8.73, 1.25, 7.27], [1.51, 3.76, 4.4], [1.02, 3.71, 7.4], [1.35, 6.7, 7.79], [7.56, 6.54, 3.27], [2.86, 6.7, 5.63]], "O": [[7.87, 6.63, 6.22], [0.64, 5.2, 10.37], [8.95, 6.11, 0.57], [10.18, 5.85, 3.24], [1.84, 2.14, 0.24], [8.29, 3.62, 0.27], [9.38, 0.69, 4.35], [0.61, 7.4, 1.0], [5.5, 1.44, 7.37], [0.65, 10.05, 6.84], [2.29, 1.46, 8.22], [8.05, 9.65, 9.33], [10.16, 0.45, 10.06], [4.4, 2.26, 9.93], [6.24, 8.37, 1.26], [1.1, 1.1, 4.88], [2.84, 4.43, 1.8], [3.17, 10.46, 10.52], [0.28, 7.73, 5.52], [2.97, 9.03, 2.19], [1.41, 9.3, 9.03], [3.5, 7.4, 10.24], [9.08, 8.92, 6.72], [10.04, 5.3, 5.95], [7.02, 1.22, 9.96], [10.6, 3.57, 1.87], [4.66, 6.76, 2.57], [5.54, 9.56, 9.78], [3.72, 1.32, 5.23], [8.69, 8.92, 1.09], [10.24, 3.1, 9.54], [6.62, 6.97, 9.39], [5.48, 2.32, 1.65], [2.83, 1.59, 2.78], [3.1, 4.75, 9.33], [10.62, 1.04, 2.19], [5.16, 10.65, 1.41]]}}, "density": {"method": "The volume that VASP's r²SCAN+rVV10 gave after the learned potential's quench.", "known_error": "It was 4% from the measured density (root mean square) in 45 oxide glasses and dense films.", "g_per_cm3": 8.65}, "thermal_conductivity": {"method": "Calculated by the harmonic theory of Allen and Feldman, in r²SCAN+rVV10 without spin, by our plane-wave PAW DFT code. That relaxed the cell's atoms again at its volume, to 0.003 eV/Å, and found its force constants by perturbation theory, at 500 eV and Γ. They were interpolated to 4×4×4 wavevectors, with the long-ranged forces of the Born charges. A mode's diffusivity sums its couplings to the others by the heat flux, and we gave that sum's delta function a Gaussian's standard deviation of 1.2 meV, which is four spacings of the lower half of the modes. The modes have Bose–Einstein statistics, and the structure is frozen at every temperature. Anharmonicity, the long free paths of sound waves, any electrons' heat and a film's interfaces are left out.", "known_error": "It usually reads low, and it failed its check on films. For about 55 bulk oxide glasses at room temperature, it gave a median 0.8 of the measured value, and 0.65 to 1.1 for eight in ten. About a quarter of those were measured as diffusivities, which we multiplied by our own heat capacities. For 19 oxide and nitride films the median was 0.8 too, but that range was 0.5 to 1.6, and it predicted the changes between one laboratory's films no better than assuming none. In–Zn and In–Ga–Zn oxides read 0.45 to 0.75, and no oxide of Hf or Zr could be checked. Other temperatures are nearly unchecked, and the cold values can be much lower still, as Si₃N₄'s was at 100 K.", "at_300_k_w_per_m_k": 0.814, "along_x_y_and_z_at_300_k_w_per_m_k": [0.782, 0.819, 0.84], "by_temperature_w_per_m_k": {"100 K": 0.38, "150 K": 0.529, "200 K": 0.65, "250 K": 0.744, "300 K": 0.814, "400 K": 0.904, "500 K": 0.956, "600 K": 0.987}}, "dielectric_response": {"method": "Perturbation theory in r²SCAN+rVV10 by our DFT code, on a shifted 2×2×2 mesh, with the ions' part from the harmonic modes at Γ. One soft mode can dominate that part in a cell.", "known_error": "These weren't themselves checked against measurements. In 356 oxide cells both constants were a median 2% above those of a method in VASP, whose static constant erred by about 25% against measured oxides. That one was 1.6 to 1.8 times too high for five of nine films with much La or Zr, and only 0.4 to 0.6 of the four highest measured constants, those of Nb₂O₅, SrTa₂O₆, LaLuO₃ and a bismuth borate.", "electronic_dielectric_constant": 5.21, "static_dielectric_constant": 21.9, "mean_born_charges_e": {"Al": 2.94, "Hf": 4.78, "N": -3.03, "O": -2.57}}, "notes_on_the_results": {"remarks": ["1 of the 6 melts showed Bragg peaks at first, and ended amorphous only when cooled again, faster."]}, "run_times": ["r²SCAN+rVV10 relaxation, perturbation theory with a field and Allen–Feldman sums in our DFT code (102 atoms): 626 s on 16 vCPUs (AMD EPYC)."]}